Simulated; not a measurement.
{"formula": "Sn4BiSb2", "space_group": "R-3m", "property": "optical response and colour of a metal", "method": {"name": "r²SCAN+rVV10", "program": "dft", "known_error": "In our tests on 21 metals, its reflectance near 633 nm missed the measured one by 4 percentage points in the median, but by 19 to 28 in copper, TiN and AuAl₂, and in an earlier test by 38 in VN."}, "notes": ["The spectrum is that of independent particles, without local fields or spin–orbit coupling. The free electrons' damping isn't calculated, but taken as 0.1 eV. The transitions between bands are smeared by 0.1 eV, and their lifetimes, which would smooth peaks and dips, are left out.", "A reflectance is a flat surface's at normal incidence, and the colour is that of its mirror reflection in daylight. They and ε are means over polarisations. The film is free-standing and has that mean ε, and the sunlight is AM1.5G. The sphere is far smaller than the wavelength, and a value for a range is a mean over photon energy.", "The lowest plasmon is taken as the first energy at which ε₁ rises through zero with an ε₂ under 2, or under 5 if that zero is sharp. The strongest peak of energy loss can lie far higher. Over 8 eV ε₁ often grazes zero, so the plasmon can be many eV wide, and another zero could have counted. Its energy hasn't been tested against measurement."], "structure": {"cell": {"a": 4.36, "c": 37.754}, "sites": [["Sn", "6c", 0, 0, 0.14], ["Sn", "6c", 0, 0, 0.2849], ["Bi", "3a", 0, 0, 0], ["Sb", "6c", 0, 0, 0.4313]], "relaxed_in": "r²SCAN+rVV10", "starting_structure": "a calculated one from the Open Quantum Materials Database"}, "values": {"unscreened_plasma_energy_of_free_electrons_eV": 6.02, "least_unscreened_plasma_energy_over_polarisations_eV": 4.86, "polarisation_of_plasmon_and_onset": "across c", "lowest_plasmon_eV": 14.34, "interband_onset_eV": null, "reflectance_percent": {"450 nm": 88, "550 nm": 88, "633 nm": 87, "650 nm": 87}, "permittivity_at_633_nm": {"ε1": -41, "ε2": 21}, "interband_ε2": {"0.5 eV": 82, "0.75 eV": 198, "1 eV": 126, "1.25 eV": 70, "1.5 eV": 48, "2 eV": 19, "3 eV": 4.4, "5 eV": 3.2}, "plasmonic_quality_−ε1/ε2_at_633_nm": 1.9, "colour_CIELAB": {"L*": 95, "a*": 0, "b*": 0, "C*": 0}, "sunlight_absorbed_by_an_opaque_piece_percent": 14, "daylight_through_a_10_nm_film_percent": 14, "width_of_hyperbolic_range_eV": 0.0, "absorption_of_a_small_sphere_in_water_um2_per_um3": {"400 to 700 nm": 4.7, "700 to 1350 nm": 1.2}, "mean_interband_ε2_from_800_to_2500_nm": 113}, "ground_state": {"method": "r²SCAN+rVV10", "program": "dft", "energy_above_hull_meV_per_atom": 36, "magnetic_order": "none"}, "notes_on_the_results": {"notes": ["The free electrons' plasma energy is 6.02 eV (6.5 across c and 4.9 along c). The plasmon is given for light polarised across c, where the crystal conducts best. That polarisation's ε₁ first rises through zero at 0.59 eV, but with an ε₂ of 137 that is too damped to count as a plasmon. The lowest zero that is sharp, or has little loss, is the plasmon at 14.34 eV.", "Up to 8 eV, the mean ε₂ of the transitions between bands has local peaks of 205 at 0.8 eV and 7.2 at 5.8 eV. For light polarised across c, the ε₂ of the transitions between bands is already over 1 at 0.3 eV, the lowest energy that is looked at, so no onset is given. A clear window, in which it stays under 1 just above the plasmon, is looked for only where the plasmon lies under 5 eV.", "Between 0.5 and 5 eV, a small sphere of it in water absorbs with its most prominent peak at 4.52 eV, where its cross-section for each volume is 338 μm² per μm³ and ε is −3.6 + 1.4i. The sphere's plasmon needs ε₁ near −3.5 and a small ε₂.", "From 0.41 eV to 0.58 eV, ε₁ is negative for one polarisation and positive for another, and that is the widest of several such stretches. But to count as hyperbolic it has to be larger in size than ε₂ in both, and no such range is 0.05 eV wide. Within that stretch it comes nearest at 0.47 eV, where ε is −78 + 121i across c and 50 + 87i along c."]}, "run_times": {"this_property": ["r²SCAN+rVV10 single point with independent-particle optics (7 atoms, 392 k-points, 109 bands, k·p interpolation between the k-points): 2.3 min on 4 vCPUs (AMD EPYC)."]}}